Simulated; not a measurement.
{"formula": "La2Au2Zn15", "space_group": "R-3m", "property": "orbital make-up of the electronic states", "method": {"name": "r²SCAN, with Löwdin's projections of the states", "program": "our DFT code", "known_error": "In our tests on 61 crystals, our DFT code and VASP agreed within 0.05 eV on a centre and 1 point on a share nine times in ten, but another choice of orbitals often changes a share by 10 to 60% of itself, and typically moves a centre by 0.1 eV, or by 0.3 for an early metal's d and 0.7 for a metal's p."}, "notes": ["Our DFT code projects the states on free atoms' orbitals, made orthogonal by Löwdin's method, and our own script averages over energy, so counts and shares are approximate.", "A shell's centre is the mean energy of the middle 80% of its filled states, over all its element's atoms, and its marks are the means around their 10% and 90% points. Its count includes its share of the bonds, so a formally empty shell has one too.", "In our tests against measurement (in arXiv:1505.05245 and arXiv:2007.11150), r²SCAN put the d states of Zn and Cd 1.6 to 3.2 eV too high.", "Energies are from the Fermi level, and states are counted down to −12 eV, or −17 for La 5d and Zn 3d. A shell may have gaps between its marks, so its centre is a mean and needn't be a level. Weight in a distant band can pull a mark far out, and the centre too.", "Densities of states are of both spins, and are converged to about 5%, except beside narrow peaks and in dips. Those at the Fermi level are averaged over about 0.1 eV, so beside a steep edge they take in its tail.", "The d shell of La is wide enough to take in part of the neighbours' states, so its weight in the filled states and at the Fermi level can be too high.", "The f shell of La is empty in the free atom, so its count is mixed in from other states, and its weight in the filled states and at the Fermi level depends much on the projection.", "These states are calculated without spin–orbit coupling, which would split Au 5d."], "caution": "Some of these results are doubtful; see the notes after them.", "structure": {"cell": {"a": 9.074, "c": 13.306}, "sites": [["La", "6c", 0, 0, 0.3412], ["Au", "6c", 0, 0, 0.1096], ["Zn", "9d", 0.5, 0, 0.5], ["Zn", "18f", 0.2883, 0, 0], ["Zn", "18h", 0.1634, 0.8366, 0.4897]], "relaxed_in": "r²SCAN", "starting_structure": "a calculated one from the Alexandria database"}, "values": {"filled_shells": {"La 5d": {"electrons_per_atom": 3.2, "centre_eV": -2.12, "lower_mark_eV": -6.6, "upper_mark_eV": -0.3}, "La 4f": {"electrons_per_atom": 0.2, "centre_eV": -1.69, "lower_mark_eV": -6.0, "upper_mark_eV": -0.1}, "Au 5d": {"electrons_per_atom": 9.7, "centre_eV": -4.94, "lower_mark_eV": -6.7, "upper_mark_eV": -3.6}, "Zn 3d": {"electrons_per_atom": 10.0, "centre_eV": -7.58, "lower_mark_eV": -8.2, "upper_mark_eV": -7.0}}, "states_at_the_fermi_level_per_eV_per_atom": 0.34, "mean_states_per_eV_per_atom_in_ranges_from_the_fermi_level": {"−1.5 to 0 eV": 0.38, "−0.3 to 0 eV": 0.37, "0 to 0.3 eV": 0.26, "0 to 1.5 eV": 0.25}, "shares_at_the_fermi_level_percent": {"La 5d": 29, "La 4f": 3, "Au 5d": 2, "Zn 3d": 2, "the rest": 65}, "states_at_the_fermi_level_per_eV_per_atom_of_its_element": {"La 5d": 0.92, "La 4f": 0.1, "Au 5d": 0.057, "Zn 3d": 0.007}}, "ground_state": {"method": "r²SCAN", "program": "our DFT code", "energy_above_hull_meV_per_atom": 13, "magnetic_order": "none"}, "notes_on_the_results": {"notes": ["Within 1.5 eV of the Fermi level the density of states, per eV and atom and averaged over about 0.1 eV, is highest (0.48) at −0.85 eV. Within 1.5 eV of the Fermi level it is lowest (0.20) at +0.65 eV.", "The rest of the states lies in shells that aren't named, such as most elements' outer s, or in no orbital, as between the atoms. At the Fermi level it is so large that the named shells are a poor description. Most metals' empty p shells aren't projected on, so their neighbours' counts and shares take in part of that weight."]}, "run_times": {"this_property": ["Our DFT code, r²SCAN single point with density of states (19 atoms, 6×6×6 k-mesh, 10×10×10 k-mesh for the density of states): 42 s on 16 vCPUs (AMD EPYC)."]}}